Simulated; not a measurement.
{"formula": "OsAs2", "space_group": "Pnnm", "property": "infrared spectrum", "method": {"name": "r²SCAN, from the harmonic vibrations at Γ and the Born charges", "program": "dft", "known_error": "In our tests of r²SCAN on 200 measured infrared and Raman lines of 41 crystals, half of the frequencies were within 1.6% and nine in ten within 7%, soft ones worst, but no intensity was compared with a measurement."}, "notes": ["By symmetry, the optical modes are 2Ag + 2B1g + B2g + B3g, seen in Raman spectra alone; B1u + 3B2u + 3B3u, seen in infrared spectra alone; and 2Au, seen in neither.", "Only a few kinds of bond are examined in naming a mode's motion, so it may also stretch others.", "The lines are at their harmonic, transverse frequencies. Stability away from Γ wasn't calculated. Intensities are areas, averaged over directions and for a mole of the formula as it's written. A relative one has the largest as 100, and is null where symmetry forbids the line. Brackets give the direction of the field that is absorbed. Only the main shares of the kinetic energy are given.", "The values leave out spin–orbit coupling."], "structure": {"cell": {"a": 5.42, "b": 6.208, "c": 3.041}, "sites": [["Os", "2a", 0, 0, 0], ["As", "4g", 0.171, 0.3664, 0]], "relaxed_in": "r²SCAN", "starting_structure": "a measured one from the Crystallography Open Database"}, "values": {"infrared_active_lines": 7, "strongest_line_cm-1": 180, "its_intensity_km_per_mol": 557, "total_intensity_km_per_mol": 1448, "highest_polar_longitudinal_frequency_cm-1": 288, "lines": [{"frequency_cm-1": 137, "symmetry": "Au", "relative_intensity": null, "raman_active": false, "kinetic_energy": "Os 59%, As 41%"}, {"frequency_cm-1": 148, "symmetry": "B2u (∥ b)", "relative_intensity": 3, "raman_active": false, "kinetic_energy": "Os 60%, As 40%"}, {"frequency_cm-1": 155, "symmetry": "Au", "relative_intensity": null, "raman_active": false, "kinetic_energy": "As 59%, Os 41%"}, {"frequency_cm-1": 158, "symmetry": "B2g", "relative_intensity": null, "raman_active": true, "kinetic_energy": "As 100%"}, {"frequency_cm-1": 159, "symmetry": "B3u (∥ a)", "relative_intensity": 5, "raman_active": false, "kinetic_energy": "Os 77%, As 23%"}, {"frequency_cm-1": 167, "symmetry": "B3g", "relative_intensity": null, "raman_active": true, "kinetic_energy": "As 100%"}, {"frequency_cm-1": 180, "symmetry": "B1u (∥ c)", "relative_intensity": 100, "raman_active": false, "kinetic_energy": "As 56%, Os 44%"}, {"frequency_cm-1": 187, "symmetry": "B2u (∥ b)", "relative_intensity": 23, "raman_active": false, "kinetic_energy": "As 52%, Os 48%"}, {"frequency_cm-1": 193, "symmetry": "B3u (∥ a)", "relative_intensity": 28, "raman_active": false, "kinetic_energy": "As 60%, Os 40%"}, {"frequency_cm-1": 246, "symmetry": "B3u (∥ a)", "relative_intensity": 57, "raman_active": false, "kinetic_energy": "As 74%, Os 26%", "motion": "stretches Os–As"}, {"frequency_cm-1": 255, "symmetry": "Ag", "relative_intensity": null, "raman_active": true, "kinetic_energy": "As 100%", "motion": "stretches As–As"}, {"frequency_cm-1": 256, "symmetry": "B2u (∥ b)", "relative_intensity": 45, "raman_active": false, "kinetic_energy": "As 64%, Os 36%", "motion": "stretches Os–As"}, {"frequency_cm-1": 270, "symmetry": "Ag", "relative_intensity": null, "raman_active": true, "kinetic_energy": "As 100%", "motion": "stretches Os–As"}, {"frequency_cm-1": 287, "symmetry": "B1g", "relative_intensity": null, "raman_active": true, "kinetic_energy": "As 100%", "motion": "stretches As–As"}, {"frequency_cm-1": 322, "symmetry": "B1g", "relative_intensity": null, "raman_active": true, "kinetic_energy": "As 100%", "motion": "stretches Os–As"}]}, "ground_state": {"method": "r²SCAN", "program": "dft", "energy_above_hull_meV_per_atom": 0, "magnetic_order": "none"}, "notes_on_the_results": {"notes": ["The Born charges, as means over directions and each element's atoms, are −6.40 for Os and 3.20 for As.", "The remaining notes are on the crystal's structure and ground state.", "At its size, the gap in r²SCAN is typically 20 to 40% too narrow, by our tests, and can be under half the real one."]}, "run_times": {"this_property": ["r²SCAN DFPT Γ-point phonons, permittivity and Born charges with their ground state (6 atoms, 224 k-points, further k-points of its own for the field's response): 36 s on 16 vCPUs (AMD EPYC)."]}}